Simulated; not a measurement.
{"formula": "LiTaO3", "space_group": "R-3c", "property": "dielectric response", "method": {"name": "r²SCAN perturbation theory, at 0 K", "program": "dft"}, "notes": ["The indices and the reflectance, at normal incidence, hold well below the gap and above the vibrations, and the polarisability is by Clausius and Mossotti's relation. A single permittivity is a mean over directions, and the single index and the reflectance follow from the mean electronic permittivity. The principal indices are listed lowest first, and the birefringence is their spread.", "Tensors have x along a and y in the plane of a and b, and a Born tensor is that of the atom at its site's listed position, with a row for each direction of the field.", "The listed frequencies are harmonic, at Γ and transverse, with each degenerate set given once, and a negative one is imaginary. Stability away from Γ wasn't calculated.", "The values leave out spin–orbit coupling.", "The remaining notes are on the crystal's structure and ground state.", "In a wide-gap oxide of Ti, V, Nb, Ta, Mo or W, the gap in r²SCAN is typically 0 to 15% below the measured edge of absorption, by our tests."], "values": {"static_permittivity": null, "electronic_permittivity": 4.9, "ionic_permittivity": null, "refractive_index": 2.21, "principal_refractive_indices": [2.183, 2.183, 2.271], "birefringence": 0.087, "reflectance_below_the_gap": 0.142, "electronic_polarisability_Å3_per_formula_unit": 7.15, "static_permittivity_tensor": null, "electronic_permittivity_tensor": [[4.77, 0, 0], [0, 4.77, 0], [0, 0, 5.16]], "born_charges_e": [{"site": "Li", "mean": 1.12, "tensor": [[1.13, 0, 0], [0, 1.13, 0], [0, 0, 1.1]]}, {"site": "Ta", "mean": 7.82, "tensor": [[7.6, -1.62, 0], [1.62, 7.6, 0], [0, 0, 8.26]]}, {"site": "O", "mean": -2.98, "tensor": [[-1.76, 0, 0], [0, -4.07, -2.02], [0, -2.1, -3.12]]}], "infrared_active_frequencies_cm-1": [-173, 101, 145, 203, 325, 441, 517, 559], "permittivity_that_each_adds": null, "other_optical_frequencies_cm-1": [-94, 192, 236, 396, 398, 432, 438, 497, 632, 917], "highest_polar_longitudinal_frequency_cm-1": 840}, "measured": ["Measured on LiTaO3 (R3c): electronic permittivity 4.73 (single crystal, at 500 nm, in the basal plane, square of index near 500 nm, not long-wavelength limit).", "Measured on LiTaO3 (R3c): electronic permittivity 4.75 (single crystal, at 500 nm, along c, square of index near 500 nm, not long-wavelength limit).", "Measured on LiTaO3 (trigonal, R3c): refractive index 2.176 (at 633 nm).", "Measured on LiTaO3 (R3c): refractive index 2.18 (at 633 nm, zero field).", "Measured on LiTaO3 (R3c): refractive index 2.175 (single crystal, at 589 nm).", "Measured on LiTaO3 (R3c): size of the birefringence 0.002 (stoichiometric composition).", "Measured on LiTaO3 (R3c): size of the birefringence 0.002 (stoichiometric, negative sign)."], "structure": {"cell": {"a": 5.181, "c": 13.685}, "sites": [["Li", "6a", 0, 0, 0.25], ["Ta", "6b", 0, 0, 0], ["O", "18e", 0.379, 0, 0.25]], "relaxed_in": "r²SCAN", "starting_structure": "a calculated one from the Open Quantum Materials Database"}, "ground_state": {"method": "r²SCAN", "program": "dft", "energy_above_hull_meV_per_atom": 17, "magnetic_order": "none"}, "notes_on_the_results": {"notes": ["The static permittivity is too unsure to count as a result. A vibration at Γ is imaginary, at 173i cm⁻¹, so in r²SCAN the crystal would distort, unless zero-point motion or heat holds it. The ions' response holds only at a minimum. Moving the atoms along the vibration at 173i cm⁻¹ would lower the space group to R3c. From the electrons and the real vibrations alone, the static permittivity would be 98.7 in the plane of a and b and 42.1 along c, with a mean of 79.8. That leaves out a polar vibration that came out imaginary or at zero, so a real crystal's value may be far higher for a field along that vibration's dipole.", "The lowest optical vibration's kinetic energy is 57% Li and 41% O, and the highest one's 100% O.", "The structure's symmetry forbids piezoelectricity.", "The remaining notes are on the crystal's structure and ground state.", "The crystal lies 17 meV per atom above another structure of this formula, a measured one (COD 2101846) in space group R3c."], "on_the_method": {"known_error": "In our tests against measurements, in r²SCAN, electronic permittivities under 5, in transition metals' compounds, were typically 10% off (4 crystals)."}}, "run_times": {"this_property": ["r²SCAN DFPT Γ-point phonons, permittivity and Born charges with their ground state (10 atoms, 108 k-points, further k-points of its own for the field's response): 18 s on 16 vCPUs (AMD EPYC)."]}}